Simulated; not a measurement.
{"material": "amorphous Al₀.₅Mg₀.₅O₀.₉₁N₀.₂₃ on 4H-SiC", "family": "amorphous insulators on GaN and silicon carbide", "design": {"channel": "4H-SiC", "host": "Al", "guest": "Mg", "share": 0.5, "nitrogen": 0.2}, "what": "one cell of amorphous Al₀.₅Mg₀.₅O₀.₉₁N₀.₂₃", "formula": "Al30Mg30N14O54", "method": "Quenched from the melt with the learned potential PET-MAD, which also gave the vibrations, and relaxed with its cell in r²SCAN (our DFT code). The gap with vibrations is from one snapshot, so its difference from the gap at rest is noisy. A gap is at Γ. It passes over one filled level for every 20 anions, and up to as many empty ones that are spread over fewer than ten atoms. The optical permittivity is from r²SCAN in VASP.", "check_against_measurements": {"summary": "Barriers for holes were compared with 18 photoemission values from three groups, mostly of simple oxides on GaN. A change of insulator within one group's values was 0.63 eV off, against 1.03 eV for predicting no change, but among the metal oxides alone it was hardly better than predicting no change. Barriers for electrons failed the same check (1.6 eV off, no better than no change), and oxynitrides, the interface's own dipole and the other properties are unchecked.", "properties": {"barrier for holes": {"bar": "missed, with an error in a change of 0.63 eV, where 0.5 was allowed and predicting no change gives 1.03", "least_change_taken_as_resolved": "0.65 eV"}}, "failed": {"barrier for electrons": "an error in a change of 1.63 eV, against a bar of 0.50 and 1.60 for predicting no change"}}, "known_limit": "Against 12 measured cases on GaN and SiC, ten of this method's conduction edges were within about 0.8 eV, as often high as low. MgO's was about 3 eV too low, and that of an oxide of Al and Ti 1.5 eV too high. So a change in the barrier for electrons between insulators was no better than predicting none.", "caveats": ["By our own rule, a cell is partly crystallised if its cations' strongest Bragg peak is over half a perfect crystal's. Glassy ones have 0.15 to 0.4 of it, and some lie between.", "The hybrid's gaps of these glasses can miss those of real films by about 2 eV either way. Silica's is 9.9 eV against a measured 8.9 (Afanas'ev and Stesmans, 2000), and MgO's barriers on GaN are 2.3 eV for holes and 0.1 for electrons, against a measured 1.2 and 2.8 (Supardan and colleagues, 2019)."], "quench_ps": 13.8, "partly_crystallised": false, "density_g_cm3": 2.788, "optical_permittivity_zz": 3.021, "gap_ev": {"r2scan": 3.046, "hse06": 3.883, "dielectric_dependent_pbe0": 5.297, "dielectric_dependent_pbe0_with_vibrations": 5.002}, "cations": {"Al": {"anions_around": 4.067, "median_bond_angstrom": 1.812}, "Mg": {"anions_around": 4.433, "median_bond_angstrom": 2.036}}, "largest_force_left_ev_angstrom": 0.018, "structure_from_learned_potential": {"lattice_angstrom": [[11.571, 0.0, 0.0], [0.0, 11.571, 0.0], [0.0, 0.0, 11.571]], "sites_fractional": [["N", 0.3337, 0.2168, 0.3882], ["Mg", 0.4694, 0.7639, 0.7418], ["Al", 0.1567, 0.0392, 0.755], ["O", 0.2648, 0.0183, 0.4609], ["Al", 0.1209, 0.2658, 0.6403], ["Al", 0.7996, 0.9135, 0.3239], ["O", 0.1228, 0.1708, 0.2839], ["Al", 0.968, 0.5344, 0.0965], ["N", 0.1681, 0.3761, 0.9484], ["Mg", 0.5742, 0.9617, 0.6775], ["Al", 0.932, 0.2561, 0.0466], ["Mg", 0.4472, 0.4012, 0.1202], ["O", 0.267, 0.149, 0.0954], ["O", 0.5159, 0.2501, 0.1305], ["N", 0.4128, 0.9913, 0.2588], ["N", 0.8206, 0.7762, 0.3946], ["Mg", 0.2739, 0.2465, 0.2299], ["Mg", 0.0313, 0.7845, 0.176], ["O", 0.6123, 0.8488, 0.8093], ["Al", 0.1581, 0.4158, 0.1007], ["N", 0.2512, 0.7899, 0.5027], ["O", 0.9075, 0.2809, 0.8933], ["O", 0.7915, 0.3135, 0.0828], ["Mg", 0.1361, 0.5807, 0.9276], ["Al", 0.1905, 0.1546, 0.4238], ["O", 0.2922, 0.0487, 0.6874], ["Mg", 0.5202, 0.6769, 0.2476], ["Mg", 0.9433, 0.7164, 0.9004], ["Mg", 0.9509, 0.8963, 0.6878], ["O", 0.4335, 0.4289, 0.9478], ["O", 0.3178, 0.4919, 0.7751], ["O", 0.1858, 0.9013, 0.1971], ["Al", 0.3372, 0.896, 0.1637], ["Mg", 0.5655, 0.4388, 0.4019], ["O", 0.7699, 0.7522, 0.9609], ["Mg", 0.4303, 0.1029, 0.1137], ["O", 0.0821, 0.1681, 0.7598], ["O", 0.1302, 0.9053, 0.6907], ["Al", 0.3774, 0.1721, 0.7147], ["Al", 0.3023, 0.3712, 0.8701], ["O", 0.5526, 0.0557, 0.4181], ["N", 0.9469, 0.533, 0.9419], ["Al", 0.3507, 0.4798, 0.3254], ["O", 0.3442, 0.8381, 0.8382], ["O", 0.912, 0.0503, 0.6356], ["O", 0.7079, 0.522, 0.4096], ["Al", 0.3741, 0.2981, 0.5151], ["Al", 0.6248, 0.251, 0.6066], ["Al", 0.4006, 0.0784, 0.3888], ["O", 0.4816, 0.0645, 0.8086], ["Al", 0.725, 0.9983, 0.1296], ["Mg", 0.9641, 0.0797, 0.4758], ["Al", 0.682, 0.1452, 0.3663], ["O", 0.8288, 0.4408, 0.6098], ["Al", 0.736, 0.8906, 0.888], ["O", 0.0252, 0.9378, 0.419], ["O", 0.0613, 0.393, 0.6883], ["Mg", 0.1846, 0.1847, 0.9498], ["O", 0.0479, 0.8172, 0.0062], ["O", 0.8857, 0.9044, 0.844], ["N", 0.2831, 0.4126, 0.1934], ["O", 0.2924, 0.6376, 0.9764], ["Mg", 0.8079, 0.4202, 0.9426], ["O", 0.1464, 0.576, 0.5433], ["Al", 0.7693, 0.0347, 0.5799], ["O", 0.434, 0.8891, 0.6062], ["Al", 0.2776, 0.9245, 0.591], ["Al", 0.3634, 0.9834, 0.8801], ["O", 0.7133, 0.8995, 0.6041], ["Mg", 0.571, 0.3813, 0.8499], ["Al", 0.631, 0.114, 0.8542], ["O", 0.0731, 0.7304, 0.3456], ["O", 0.1167, 0.5691, 0.1114], ["Mg", 0.6673, 0.6663, 0.847], ["O", 0.3998, 0.9512, 0.0269], ["N", 0.6929, 0.1301, 0.6977], ["O", 0.0094, 0.3693, 0.1394], ["O", 0.6957, 0.4946, 0.8516], ["N", 0.8553, 0.9006, 0.1567], ["O", 0.3333, 0.2269, 0.8494], ["N", 0.0717, 0.2162, 0.5006], ["O", 0.9301, 0.4186, 0.4065], ["O", 0.01, 0.1221, 0.0463], ["O", 0.7057, 0.6441, 0.6814], ["Mg", 0.7636, 0.7455, 0.5612], ["Al", 0.9674, 0.7977, 0.4394], ["O", 0.0945, 0.6943, 0.8093], ["Mg", 0.9461, 0.9573, 0.0044], ["Mg", 0.0219, 0.3967, 0.8462], ["Mg", 0.998, 0.4752, 0.5592], ["O", 0.4888, 0.5062, 0.2535], ["O", 0.6726, 0.6836, 0.1836], ["O", 0.6996, 0.1355, 0.2023], ["Mg", 0.4213, 0.7725, 0.9816], ["Mg", 0.7792, 0.6313, 0.3095], ["O", 0.4287, 0.6589, 0.6176], ["O", 0.8982, 0.6503, 0.1669], ["O", 0.6581, 0.9195, 0.2475], ["O", 0.6292, 0.2467, 0.928], ["O", 0.5024, 0.6607, 0.8791], ["Mg", 0.3236, 0.5288, 0.6068], ["O", 0.2826, 0.6157, 0.3226], ["Mg", 0.1719, 0.8268, 0.8819], ["Mg", 0.1781, 0.8922, 0.3702], ["Al", 0.3904, 0.5654, 0.8875], ["Al", 0.789, 0.4054, 0.4632], ["O", 0.4747, 0.2089, 0.6014], ["N", 0.6751, 0.2837, 0.4532], ["Mg", 0.0214, 0.3, 0.341], ["N", 0.399, 0.443, 0.4711], ["Al", 0.6605, 0.233, 0.0834], ["O", 0.502, 0.784, 0.3885], ["Al", 0.4124, 0.7632, 0.5117], ["Al", 0.5365, 0.922, 0.3316], ["Mg", 0.2733, 0.6262, 0.151], ["Al", 0.7146, 0.4946, 0.6937], ["N", 0.798, 0.0512, 0.4179], ["O", 0.3937, 0.7536, 0.1506], ["O", 0.959, 0.759, 0.5885], ["O", 0.207, 0.0138, 0.8964], ["O", 0.6068, 0.3831, 0.6824], ["Al", 0.1863, 0.6647, 0.4257], ["N", 0.7, 0.0232, 0.9735], ["Mg", 0.8951, 0.1678, 0.76], ["O", 0.2755, 0.2757, 0.6341], ["Mg", 0.1174, 0.7188, 0.6458], ["Al", 0.7869, 0.751, 0.1153], ["Mg", 0.131, 0.0631, 0.156]]}, "structure_after_r2scan": {"lattice_angstrom": [[11.538, -0.132, 0.029], [-0.132, 11.885, 0.034], [0.029, 0.034, 11.287]], "sites_fractional": [["N", 0.3367, 0.214, 0.3886], ["Mg", 0.4678, 0.7636, 0.7414], ["Al", 0.1556, 0.0394, 0.7598], ["O", 0.2632, 0.0206, 0.4695], ["Al", 0.1233, 0.2633, 0.6424], ["Al", 0.7961, 0.9142, 0.3256], ["O", 0.1236, 0.1543, 0.2878], ["Al", 0.967, 0.5677, 0.0865], ["N", 0.1693, 0.3788, 0.9468], ["Mg", 0.5731, 0.9615, 0.6759], ["Al", 0.9326, 0.2481, 0.0501], ["Mg", 0.4425, 0.4018, 0.1245], ["O", 0.267, 0.1534, 0.0915], ["O", 0.5157, 0.257, 0.1401], ["N", 0.4082, 0.9936, 0.2607], ["N", 0.8139, 0.7784, 0.3962], ["Mg", 0.2693, 0.2456, 0.2302], ["Mg", 0.0222, 0.8056, 0.1796], ["O", 0.6046, 0.8494, 0.8071], ["Al", 0.1507, 0.4108, 0.1047], ["N", 0.2457, 0.7937, 0.5034], ["O", 0.9085, 0.2822, 0.8942], ["O", 0.7942, 0.3128, 0.0885], ["Mg", 0.1432, 0.5749, 0.9174], ["Al", 0.1928, 0.1532, 0.4288], ["O", 0.2989, 0.0445, 0.7025], ["Mg", 0.511, 0.6818, 0.2481], ["Mg", 0.9444, 0.7216, 0.8878], ["Mg", 0.953, 0.9008, 0.6767], ["O", 0.4371, 0.4306, 0.9496], ["O", 0.3205, 0.4936, 0.7751], ["O", 0.1814, 0.9064, 0.1943], ["Al", 0.3337, 0.9002, 0.1615], ["Mg", 0.5657, 0.4366, 0.3971], ["O", 0.766, 0.7521, 0.958], ["Mg", 0.4278, 0.1083, 0.113], ["O", 0.0882, 0.1677, 0.7679], ["O", 0.1302, 0.9109, 0.6888], ["Al", 0.3823, 0.1713, 0.7188], ["Al", 0.3054, 0.3728, 0.8695], ["O", 0.5531, 0.055, 0.4208], ["N", 0.948, 0.5363, 0.9349], ["Al", 0.3472, 0.4812, 0.3277], ["O", 0.3413, 0.8384, 0.8379], ["O", 0.9171, 0.0543, 0.6371], ["O", 0.7127, 0.5137, 0.4014], ["Al", 0.377, 0.2964, 0.5162], ["Al", 0.63, 0.2505, 0.6054], ["Al", 0.4011, 0.0797, 0.3924], ["O", 0.4862, 0.0653, 0.8105], ["Al", 0.7275, 0.0001, 0.1248], ["Mg", 0.9671, 0.0788, 0.4682], ["Al", 0.6836, 0.1437, 0.3662], ["O", 0.8321, 0.4413, 0.6079], ["Al", 0.7357, 0.884, 0.877], ["O", 0.0198, 0.9332, 0.4212], ["O", 0.0668, 0.3886, 0.6862], ["Mg", 0.1839, 0.1893, 0.9449], ["O", 0.0417, 0.8159, 0.0056], ["O", 0.8881, 0.8903, 0.8351], ["N", 0.2773, 0.41, 0.1997], ["O", 0.2939, 0.6325, 0.9785], ["Mg", 0.8129, 0.4175, 0.9479], ["O", 0.1445, 0.579, 0.5412], ["Al", 0.7734, 0.0378, 0.5823], ["O", 0.4316, 0.89, 0.6057], ["Al", 0.2759, 0.9248, 0.5969], ["Al", 0.3611, 0.9829, 0.874], ["O", 0.7215, 0.9033, 0.6127], ["Mg", 0.5718, 0.3712, 0.8541], ["Al", 0.637, 0.1107, 0.8553], ["O", 0.0696, 0.7329, 0.3422], ["O", 0.1125, 0.5598, 0.1167], ["Mg", 0.6676, 0.6543, 0.8541], ["O", 0.4001, 0.9556, 0.0248], ["N", 0.6988, 0.133, 0.6967], ["O", 0.0231, 0.3314, 0.1489], ["O", 0.6955, 0.4874, 0.8583], ["N", 0.8545, 0.9036, 0.1577], ["O", 0.3426, 0.2333, 0.8531], ["N", 0.0719, 0.2146, 0.5016], ["O", 0.9364, 0.4092, 0.4019], ["O", 0.0029, 0.1145, 0.0394], ["O", 0.7105, 0.638, 0.6859], ["Mg", 0.7636, 0.7499, 0.5703], ["Al", 0.9629, 0.7948, 0.4387], ["O", 0.1014, 0.6957, 0.8091], ["Mg", 0.9405, 0.9558, 0.9966], ["Mg", 0.0236, 0.3956, 0.8464], ["Mg", 0.0033, 0.4682, 0.5543], ["O", 0.4854, 0.5125, 0.2522], ["O", 0.665, 0.6913, 0.1837], ["O", 0.6973, 0.1325, 0.1978], ["Mg", 0.4233, 0.7764, 0.9801], ["Mg", 0.7699, 0.6372, 0.3102], ["O", 0.4247, 0.6634, 0.6131], ["O", 0.8929, 0.665, 0.1665], ["O", 0.6554, 0.9229, 0.2442], ["O", 0.6291, 0.2379, 0.9337], ["O", 0.5028, 0.6624, 0.8811], ["Mg", 0.3243, 0.5307, 0.6038], ["O", 0.2845, 0.6162, 0.3261], ["Mg", 0.17, 0.8281, 0.8857], ["Mg", 0.1758, 0.8995, 0.3725], ["Al", 0.3944, 0.5638, 0.8913], ["Al", 0.7937, 0.4019, 0.457], ["O", 0.4787, 0.2108, 0.6029], ["N", 0.68, 0.2811, 0.4487], ["Mg", 0.0237, 0.2924, 0.3311], ["N", 0.3996, 0.4394, 0.4732], ["Al", 0.6594, 0.2392, 0.0916], ["O", 0.4983, 0.7903, 0.3863], ["Al", 0.406, 0.7687, 0.5098], ["Al", 0.5326, 0.9264, 0.3296], ["Mg", 0.2675, 0.6278, 0.152], ["Al", 0.7185, 0.4914, 0.6952], ["N", 0.7981, 0.0507, 0.4163], ["O", 0.3852, 0.7604, 0.1506], ["O", 0.9578, 0.7585, 0.5914], ["O", 0.203, 0.0099, 0.9037], ["O", 0.6125, 0.379, 0.6829], ["Al", 0.1832, 0.6699, 0.4226], ["N", 0.713, 0.0152, 0.9631], ["Mg", 0.8956, 0.1708, 0.7603], ["O", 0.2774, 0.2656, 0.636], ["Mg", 0.1174, 0.7195, 0.6428], ["Al", 0.7808, 0.7601, 0.1153], ["Mg", 0.1311, 0.0631, 0.1478]]}, "run_times": ["r²SCAN and HSE06 on the channel's crystal in our DFT code (8 atoms): 8 s on 16 vCPUs (Intel Xeon).", "melt, quench and vibrations of the glass with PET-MAD, 6 runs (128 atoms): 2,380 to 2,779 s each on 4 vCPUs (AMD EPYC).", "r²SCAN relaxation of the glass in our DFT code, 6 runs (128 atoms): 133 to 356 s each on 16 vCPUs (AMD EPYC).", "levels of the glass in our DFT code, once with HSE06 and twice with dielectric-dependent PBE0, 6 runs (128 atoms): 205 to 365 s each on 16 vCPUs (AMD EPYC, Intel Xeon).", "melt and quench of the insulator on the channel with PET-MAD, 10 runs (303 atoms): 618 to 1,662 s each on 16 vCPUs (AMD EPYC, Intel Xeon).", "r²SCAN relaxation of the stack in our DFT code, 10 runs (399 atoms): 177 to 611 s each on 16 vCPUs (Intel Xeon)."]}